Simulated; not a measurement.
{"material": "Au(111) on Li₂SiO₃(100) (lithium metasilicate structure)", "family": "metal films on oxides and halides", "design": {"metal": "Au(111)", "substrate": "Li2SiO3(100)"}, "interface": "Au(111) on Li₂SiO₃(100) (lithium metasilicate structure)", "metal_structure": "fcc", "model": "A clean film on a clean face, at 0 K. It is strained to a common cell with at least six of its atoms to a layer, and never to a smaller one or a multiple of that, even where the two lattices match, so it usually meets the face at many different sites. The work of adhesion is the work to part them, or twice the metal's surface energy if that is less. The contact angle follows from it by the Young–Dupré equation.", "method": "r²SCAN+rVV10 with PAW at 450 eV, in the DFT code. The learned potential PET-MAD searched for the face's reconstruction and the film's placing, and DFT relaxed the lowest that it found, with the ceramic's lower half held and the film's outer layers rigid. There is no dipole correction. Each material's crystal and surface energy, and an insulator's band edges, were calculated once beforehand, and aren't among this design's timed runs.", "check_against_measurements": {"summary": "The work of adhesion was compared with published wetting, mostly read at second hand (Harding 1970, Ogino 1973, Li 1992, Gladkikh 2015, and others). Nearly all is of liquid drops, whose works were divided by 0.78, the median ratio of the liquids' measured tensions to the calculated surface energies. On 46 pairs, changes were 0.73 J/m² off, against 0.84 for predicting none, but changes of substrate alone were no better than predicting none, and Fe, Co and Ni on silica came out about 1 J/m² too low. So the least change is supported only for a change of metal. A single contact angle, fitted to all pairs, does better, at 0.60. Pairs that reacted in the laboratory were left out, though some are allowed here, such as Ti on MgO. The angle was not scored, and the height and the barrier are unchecked. Three pairs that were found later, on Y₂O₃ and BaTiO₃, were missed by 0.4 to 0.6 J/m², and leave those figures nearly as they are. Only 16 of the listed crystals were compared, so the rest are unchecked, as are films of Sb, Bi and compounds.", "properties": {"work of adhesion": {"bar": "missed, with an error in a change of 0.73 J/m² where at most 0.45 was allowed, and 73% of signs right where 80% were needed", "least_change_taken_as_resolved": "0.8 J/m²"}}, "failed": {"a work of adhesion's change between two substrates": "an error in a change of 0.68 J/m², against a bar of 0.45 and 0.60 for predicting no change"}}, "work_of_adhesion_J_per_m2": 0.51, "work_to_part_J_per_m2": 0.51, "work_to_part_before_sides_relax_J_per_m2": 0.54, "work_to_part_by_PET_MAD_J_per_m2": 0.17, "given_back_as_sides_relax_J_per_m2": {"film": 0.02, "ceramic": 0.01}, "contact_angle_degrees": 126, "metal_surface_energy_J_per_m2": 1.22, "ceramic_surface_energy_mean_of_both_faces_J_per_m2": 0.81, "first_layer_above_highest_ceramic_atom_angstrom": 2.61, "first_layer_to_nearest_ceramic_atom": {"Au–Li": {"least_angstrom": 2.78, "mean_angstrom": 2.98, "film_atoms": 10, "film_atoms_near_the_least": 8, "near_means_within_angstrom": 0.35}, "Au–O": {"least_angstrom": 2.73, "mean_angstrom": 3.13, "film_atoms": 10, "film_atoms_near_the_least": 6, "near_means_within_angstrom": 0.35}, "Au–Si": {"least_angstrom": 4.07, "mean_angstrom": 4.37, "film_atoms": 10, "film_atoms_near_the_least": 6, "near_means_within_angstrom": 0.35}}, "in_the_top_angstrom_of_a_cell_of_the_bare_face": "2 Li and 2 O", "area_angstrom2": 74.5, "film_principal_strains": [0.0633, -0.0376], "angle_as_laid_between_film_shortest_in_plane_bond_and_face_shortest_repeat_degrees": 0.0, "k_mesh": [5, 2, 1], "electron_barrier_with_HSE06_edges_eV": 4.4, "ceramic_HSE06_gap_on_its_mesh_eV": 7.23, "barrier_range_over_the_middle_atoms_eV": 0.18, "barrier_definition": "The bulk's HSE06 conduction edge, lined up on the electrostatic potential at the slab's middle atoms, less the slab's r²SCAN+rVV10 Fermi level. The range is the span of those atoms' line-ups. That span is between single sites of a thin, relaxed slab, and isn't the mean's error. In 173 test designs the innermost atoms alone moved the mean by at most about 0.25 eV.", "bulk_HSE06_and_r2SCAN_edges_seconds_on_16_CPUs": 12, "crystals": ["Li₂SiO₃ is indexed in Cmc21, with a = 9.319 Å, b = 5.339 Å, c = 4.650 Å, as DFT relaxed it. It started from the Crystallography Open Database's entry 1572506, which PET-MAD relaxed first."], "structure_relaxed_by_PET_MAD": {"cell_angstrom": [[-5.339, 0.0, 0.0], [0.0, -13.951, 0.0], [0.0, 0.0, 28.553]], "elements": ["Li", "Li", "Li", "Li", "Li", "Li", "O", "O", "O", "O", "O", "O", "Si", "Si", "Si", "Si", "Si", "Si", "O", "O", "O", "O", "O", "O", "O", "O", "O", "O", "O", "O", "Li", "Li", "Li", "Li", "Li", "Li", "Li", "Li", "Li", "Li", "Li", "Li", "O", "O", "O", "O", "O", "O", "Si", "Si", "Si", "Si", "Si", "Si", "O", "O", "O", "O", "O", "O", "O", "O", "O", "O", "O", "O", "Li", "Li", "Li", "Li", "Li", "Li", "Au", "Au", "Au", "Au", "Au", "Au", "Au", "Au", "Au", "Au", "Au", "Au", "Au", "Au", "Au", "Au", "Au", "Au", "Au", "Au", "Au", "Au", "Au", "Au", "Au", "Au", "Au", "Au", "Au", "Au", "Au", "Au", "Au", "Au", "Au", "Au", "Au", "Au", "Au", "Au"], "positions_angstrom": [[-4.538, -6.996, 5.5], [-4.538, -2.346, 5.5], [-4.538, -11.646, 5.5], [-0.801, -9.321, 5.5], [-0.801, -4.671, 5.5], [-0.801, -0.02, 5.5], [-4.352, -8.863, 5.651], [-4.352, -4.212, 5.651], [-4.352, -13.513, 5.651], [-0.987, -6.538, 5.651], [-0.987, -1.887, 5.651], [-0.987, -11.188, 5.651], [-1.743, -6.943, 6.988], [-1.743, -2.292, 6.988], [-1.743, -11.593, 6.988], [-3.597, -9.268, 6.988], [-3.597, -4.618, 6.988], [-3.597, -13.919, 6.988], [-2.046, -8.6, 6.983], [-2.046, -3.95, 6.983], [-2.046, -13.251, 6.983], [-3.294, -6.275, 6.983], [-3.294, -1.625, 6.983], [-3.294, -10.926, 6.983], [-1.012, -6.565, 8.359], [-1.012, -1.914, 8.359], [-1.012, -11.215, 8.359], [-4.328, -8.89, 8.359], [-4.328, -4.24, 8.359], [-4.328, -13.541, 8.359], [-0.838, -9.295, 8.622], [-0.838, -4.645, 8.622], [-0.838, -13.946, 8.622], [-4.501, -6.97, 8.622], [-4.501, -2.32, 8.622], [-4.501, -11.621, 8.622], [-1.832, -6.97, 10.044], [-1.831, -2.314, 10.048], [-1.829, -11.616, 10.049], [-3.502, -9.294, 10.048], [-3.502, -4.645, 10.043], [-3.499, -13.939, 10.045], [-1.638, -8.899, 10.32], [-1.644, -4.241, 10.318], [-1.634, -13.546, 10.317], [-3.692, -6.571, 10.31], [-3.694, -1.916, 10.314], [-3.692, -11.221, 10.32], [-4.411, -6.945, 11.686], [-4.412, -2.301, 11.688], [-4.41, -11.598, 11.696], [-0.911, -9.272, 11.693], [-0.916, -4.625, 11.686], [-0.913, -13.922, 11.692], [-4.701, -8.603, 11.701], [-4.707, -3.956, 11.691], [-4.701, -13.256, 11.707], [-0.624, -6.282, 11.693], [-0.621, -1.628, 11.708], [-0.619, -10.93, 11.708], [-3.648, -6.525, 13.016], [-3.644, -1.906, 13.024], [-3.645, -11.186, 13.03], [-1.669, -8.861, 13.03], [-1.669, -4.221, 13.029], [-1.676, -13.507, 13.024], [-3.462, -9.308, 13.222], [-3.472, -4.648, 13.224], [-3.463, -0.026, 13.208], [-1.856, -6.974, 13.209], [-1.849, -2.342, 13.233], [-1.849, -11.63, 13.234], [-9.286, -14.155, 15.985], [-6.571, -12.766, 15.914], [-9.266, -16.941, 15.9], [-6.594, -15.545, 15.966], [-9.286, -19.746, 15.916], [-6.576, -18.338, 15.865], [-9.304, -22.525, 15.977], [-6.62, -21.129, 15.983], [-9.242, -25.316, 15.862], [-6.588, -23.915, 15.899], [-5.64, -14.147, 18.352], [-8.282, -12.747, 18.314], [-5.615, -16.947, 18.315], [-8.303, -15.551, 18.338], [-5.626, -19.722, 18.32], [-8.276, -18.334, 18.286], [-5.647, -22.526, 18.35], [-8.317, -21.122, 18.344], [-5.595, -25.31, 18.288], [-8.283, -23.923, 18.309], [-7.34, -14.147, 20.686], [-4.67, -12.752, 20.686], [-7.34, -16.937, 20.686], [-4.67, -15.542, 20.686], [-7.34, -19.727, 20.686], [-4.67, -18.332, 20.686], [-7.34, -22.518, 20.686], [-4.67, -21.122, 20.686], [-7.34, -25.308, 20.686], [-4.67, -23.913, 20.686], [-9.12, -14.147, 23.053], [-6.45, -12.752, 23.053], [-9.12, -16.937, 23.053], [-6.45, -15.542, 23.053], [-9.12, -19.727, 23.053], [-6.45, -18.332, 23.053], [-9.12, -22.518, 23.053], [-6.45, -21.122, 23.053], [-9.12, -25.308, 23.053], [-6.45, -23.913, 23.053]]}, "structure_relaxed_by_DFT": {"cell_angstrom": [[-5.339, 0.0, 0.0], [0.0, -13.951, 0.0], [0.0, 0.0, 28.553]], "elements": ["Li", "Li", "Li", "Li", "Li", "Li", "O", "O", "O", "O", "O", "O", "Si", "Si", "Si", "Si", "Si", "Si", "O", "O", "O", "O", "O", "O", "O", "O", "O", "O", "O", "O", "Li", "Li", "Li", "Li", "Li", "Li", "Li", "Li", "Li", "Li", "Li", "Li", "O", "O", "O", "O", "O", "O", "Si", "Si", "Si", "Si", "Si", "Si", "O", "O", "O", "O", "O", "O", "O", "O", "O", "O", "O", "O", "Li", "Li", "Li", "Li", "Li", "Li", "Au", "Au", "Au", "Au", "Au", "Au", "Au", "Au", "Au", "Au", "Au", "Au", "Au", "Au", "Au", "Au", "Au", "Au", "Au", "Au", "Au", "Au", "Au", "Au", "Au", "Au", "Au", "Au", "Au", "Au", "Au", "Au", "Au", "Au", "Au", "Au", "Au", "Au", "Au", "Au"], "positions_angstrom": [[-4.538, -6.996, 5.5], [-4.538, -2.346, 5.5], [-4.538, -11.646, 5.5], [-0.801, -9.321, 5.5], [-0.801, -4.671, 5.5], [-0.801, -0.02, 5.5], [-4.352, -8.863, 5.651], [-4.352, -4.212, 5.651], [-4.352, -13.513, 5.651], [-0.987, -6.538, 5.651], [-0.987, -1.887, 5.651], [-0.987, -11.188, 5.651], [-1.743, -6.943, 6.988], [-1.743, -2.292, 6.988], [-1.743, -11.593, 6.988], [-3.597, -9.268, 6.988], [-3.597, -4.618, 6.988], [-3.597, -13.919, 6.988], [-2.046, -8.6, 6.983], [-2.046, -3.95, 6.983], [-2.046, -13.251, 6.983], [-3.294, -6.275, 6.983], [-3.294, -1.625, 6.983], [-3.294, -10.926, 6.983], [-1.012, -6.565, 8.359], [-1.012, -1.914, 8.359], [-1.012, -11.215, 8.359], [-4.328, -8.89, 8.359], [-4.328, -4.24, 8.359], [-4.328, -13.541, 8.359], [-0.838, -9.295, 8.622], [-0.838, -4.645, 8.622], [-0.838, -13.946, 8.622], [-4.501, -6.97, 8.622], [-4.501, -2.32, 8.622], [-4.501, -11.621, 8.622], [-1.834, -6.965, 10.044], [-1.837, -2.309, 10.047], [-1.829, -11.62, 10.046], [-3.499, -9.284, 10.047], [-3.506, -4.646, 10.044], [-3.5, -13.939, 10.043], [-1.628, -8.889, 10.318], [-1.646, -4.24, 10.336], [-1.63, -13.549, 10.32], [-3.704, -6.575, 10.318], [-3.706, -1.911, 10.314], [-3.691, -11.216, 10.334], [-4.417, -6.938, 11.701], [-4.414, -2.293, 11.693], [-4.417, -11.596, 11.705], [-0.917, -9.268, 11.697], [-0.914, -4.62, 11.704], [-0.915, -13.914, 11.702], [-4.711, -8.595, 11.733], [-4.709, -3.95, 11.706], [-4.705, -13.251, 11.72], [-0.628, -6.275, 11.718], [-0.621, -1.62, 11.732], [-0.622, -10.925, 11.713], [-3.641, -6.497, 13.018], [-3.629, -1.897, 13.019], [-3.659, -11.179, 13.046], [-1.701, -8.869, 13.023], [-1.666, -4.204, 13.048], [-1.69, -13.477, 13.022], [-3.491, -9.305, 13.237], [-3.477, -4.62, 13.22], [-3.468, -0.014, 13.219], [-1.865, -6.985, 13.221], [-1.838, -2.33, 13.24], [-1.851, -11.6, 13.225], [-9.339, -14.15, 15.94], [-6.624, -12.764, 15.832], [-9.296, -16.938, 15.812], [-6.635, -15.547, 15.918], [-9.304, -19.742, 15.836], [-6.595, -18.337, 15.749], [-9.328, -22.525, 15.922], [-6.626, -21.124, 15.937], [-9.306, -25.315, 15.752], [-6.628, -23.913, 15.807], [-5.671, -14.145, 18.231], [-8.306, -12.741, 18.181], [-5.627, -16.952, 18.182], [-8.328, -15.554, 18.216], [-5.633, -19.716, 18.192], [-8.278, -18.336, 18.144], [-5.663, -22.531, 18.226], [-8.331, -21.122, 18.218], [-5.616, -25.31, 18.151], [-8.299, -23.928, 18.176], [-7.328, -14.15, 20.499], [-4.658, -12.755, 20.499], [-7.328, -16.94, 20.499], [-4.658, -15.545, 20.499], [-7.328, -19.73, 20.499], [-4.658, -18.335, 20.499], [-7.328, -22.521, 20.499], [-4.658, -21.126, 20.499], [-7.328, -25.311, 20.499], [-4.658, -23.916, 20.499], [-9.108, -14.15, 22.866], [-6.438, -12.755, 22.866], [-9.108, -16.94, 22.866], [-6.438, -15.545, 22.866], [-9.108, -19.73, 22.866], [-6.438, -18.335, 22.866], [-9.108, -22.521, 22.866], [-6.438, -21.126, 22.866], [-9.108, -25.311, 22.866], [-6.438, -23.916, 22.866]]}, "run_times": ["search of a film's placings with PET-MAD (112 atoms): 64 s on 16 vCPUs (Intel Xeon).", "r²SCAN+rVV10 relaxation of a slab, 5 runs (40 to 112 atoms): 66 to 267 s each on 16 vCPUs (AMD EPYC, Intel Xeon).", "r²SCAN+rVV10 levels of a slab (112 atoms): 77 s on 16 vCPUs (Intel Xeon)."]}